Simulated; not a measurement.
{"formula": "Fe6Pd12Au", "space_group": "R-3", "property": "magnetic ground state among collinear orders", "method": {"name": "r²SCAN", "program": "dft", "known_error": "On metals of V to Ni other than oxides and halides in our tests, it told rightly whether a magnet has a net moment or is an antiferromagnet in 82 of 96, made strong magnets' net moments 14% too large on average, and gave moments to 13 of 22 that have no magnetic order. Its competing phases and elements may have used any of our builds. Put on one zero, their energies agreed within 0.13 meV per atom in nine of ten, but about one magnetic run in fifty ended in another state."}, "notes": ["The moments are spins alone, and a site's is that within a sphere whose radius is about 0.4 of its atom's shortest bond.", "A label such as Pd1 counts that element's sites, in the structure's order.", "The values with spin–orbit coupling rest on a further run, with no atom moved and the spins started along c. All the others leave it out.", "Moments that are too large can reverse the polarisation's sign, as they do in iron.", "r²SCAN puts the magnetic metals Cr, Fe and Co too low in energy beside many of their compounds, so one that has been made can seem unstable, most of all where that element is among its competing phases.", "In our tests r²SCAN made most magnetic metals' net moments too large, a few by over half. A weak moment can be several times too large, and even a large one may not be real."], "caution": "Some of these results are doubtful; see the notes after them.", "values": {"magnetic_order": "ferromagnetic", "kind_of_order_is_decided_in_this_method": true, "net_moment_μB_per_formula_unit": 23.33, "magnetisation_T": 0.99, "site_moments_μB": {"Fe": 3.39, "Pd1": 0.31, "Pd2": 0.32}, "spin_polarisation_at_fermi_level_percent": -56, "with_spin_orbit": {"sizes_of_spin_moments_μB": {"Fe": 3.4, "Pd": 0.33}, "net_spin_moment_μB_per_formula_unit": 23.6}, "without_it_on_the_same_k_points": {"sizes_of_spin_moments_μB": {"Fe": 3.4, "Pd": 0.33}, "net_spin_moment_μB_per_formula_unit": 23.64}, "list_of_orders": [{"order": "parallel spins", "energy_meV_per_magnetic_atom": 0}, {"order": "spins opposed in 1/3 of the Fe–Fe pairs at 2.72 Å and 1/3 at 2.87 Å", "energy_meV_per_magnetic_atom": 74}, {"order": "spins opposed in 1/3 of the Fe–Fe pairs at 2.72 Å and none at 2.87 Å", "energy_meV_per_magnetic_atom": 84}, {"order": "spins opposed in 1/6 of the Fe–Fe pairs at 2.72 Å and 1/3 at 2.87 Å", "energy_meV_per_magnetic_atom": 93}, {"order": "spins opposed in all of the Fe–Fe pairs at 2.72 Å and all at 2.87 Å", "energy_meV_per_magnetic_atom": 137}]}, "structure": {"cell": {"a": 11.917, "c": 6.674}, "sites": [["Fe", "18f", 0.0282, 0.2759, 0.3376], ["Pd", "18f", 0.0067, 0.1412, 0.6604], ["Pd", "18f", 0.0638, 0.5587, 0.6721], ["Au", "3a", 0, 0, 0]], "relaxed_in": "r²SCAN", "starting_structure": "a calculated one from the Alexandria database"}, "ground_state": {"method": "r²SCAN", "program": "dft", "energy_above_hull_meV_per_atom": 40}, "notes_on_the_results": {"notes": ["By their coarse meshes of k-points, the list's energies can be several meV off.", "The polarisation is averaged over about 0.1 eV, and is negative since it favours the minority spin.", "This is the lowest state found from 12 collinear starts. The list's distances and energies, per Fe, are from rougher runs with fewer k-points, on the structure relaxed from parallel spins. With the two compared states relaxed and with the full k-points, the best other state lies 57 meV per Fe higher. The list leaves out further states, from +111 up."]}}